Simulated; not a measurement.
{"formula": "Rb2Bi2(SeO3)3F2", "space_group": "Cm", "property": "Pockels effect", "method": {"name": "r²SCAN perturbation theory for χ⁽²⁾, the Raman tensors, the Born charges and the vibrations at Γ, in a clamped cell at 0 K and at low optical frequency", "program": "The DFT code, with our own scripts for combining those by Veithen, Gonze and Ghosez's formula", "known_error": "In our tests on ten bulk crystals with gaps over 1.5 eV in r²SCAN, a main entry was typically 16% from the measured one and 0.6 to 1.3 times it, but three or four times off against films of AlN and GaN, and other entries were rougher."}, "notes": ["r is in Voigt's notation, with x along a, y along b and z normal to both. Symmetry gives the entries that aren't listed, and all change sign in the inverted crystal.", "Each largest value is over all polarisations of the light and directions of the field. The field's sense, which isn't given, is the one that makes r positive, and its parts' signs follow that.", "A field E changes the refractive index n by −n³rE/2.", "A direction in square brackets is a lattice vector's.", "The electrons' and the ions' parts are given for the six largest entries only.", "Where a cation has a lone pair, as Pb, Bi and Sn can, r²SCAN can greatly overstate the polar distortion, as it did in PbTiO₃ and Sn₂P₂S₆.", "The tests that give the known error had no compound of Bi.", "The values leave out spin–orbit coupling.", "The remaining notes are on the crystal's structure and ground state.", "With spin–orbit coupling a gap in r²SCAN is usually too narrow, so it needn't be nearer the real one than the gap without."], "structure": {"cell": {"a": 13.189, "b": 5.971, "c": 7.719, "beta": 92.91}, "sites": [["Rb", "2a", 0, 0, 0], ["Rb", "2a", 0.4246, 0, 0.3419], ["Bi", "2a", 0.1151, 0, 0.5226], ["Bi", "2a", 0.7115, 0, 0.1821], ["Se", "2a", 0.3088, 0, 0.8973], ["Se", "2a", 0.6117, 0, 0.7498], ["Se", "2a", 0.8432, 0, 0.5623], ["O", "2a", 0.1878, 0, 0.8135], ["O", "2a", 0.5843, 0, 0.9635], ["O", "2a", 0.9415, 0, 0.4246], ["O", "4b", 0.0378, 0.2849, 0.6683], ["O", "4b", 0.2723, 0.2842, 0.4775], ["O", "4b", 0.3092, 0.2237, 0.0357], ["F", "4b", 0.0973, 0.2522, 0.2669]], "relaxed_in": "r²SCAN", "starting_structure": "a measured one from the Crystallography Open Database"}, "values": {"largest_r_pm_per_V": 24.1, "largest_n3r_pm_per_V": 159, "largest_n3r_over_the_permittivity_along_the_field_pm_per_V": 6.52, "of_the_largest_r": {"light_polarised": "at θ = 68° from z and φ = 130° from x", "field": "at θ = 78° from z and φ = 100° from x", "electrons_part_pm_per_V": 0.92, "ions_part_pm_per_V": 23.2, "clamped_permittivity_along_the_field": 36.9, "vibrations_that_give_most": [{"frequency_cm-1": 49, "part_pm_per_V": 14.4, "kinetic_energy": "57% on O, 17% on Bi and 14% on Se"}]}, "of_the_largest_n3r_over_the_permittivity": {"light_polarised": "at θ = 66° from z and φ = 122° from x", "field": "along [1 −1 −1]", "refractive_index": 1.887, "r_pm_per_V": 14.1, "electrons_part_pm_per_V": 0.81, "ions_part_pm_per_V": 13.3, "clamped_permittivity_along_the_field": 14.5, "vibrations_that_give_most": [{"frequency_cm-1": 49, "part_pm_per_V": 5.29, "kinetic_energy": "57% on O, 17% on Bi and 14% on Se"}, {"frequency_cm-1": 123, "part_pm_per_V": 1.93, "kinetic_energy": "35% on Se, 31% on Bi, 18% on O and 15% on Rb"}]}, "r_pm_per_V": {"r62": -19.8, "r42": 12.1, "r23": 5.07, "r21": -4.77, "r53": -3.17, "r31": -3.12, "r13": 2.47, "r51": 2.16, "r11": -0.81, "r33": 0.5}, "electrons_parts_pm_per_V": {"r62": -0.66, "r42": 0.46, "r23": 0.42, "r21": -0.57, "r53": -0.51, "r31": -0.54}, "ions_parts_pm_per_V": {"r62": -19.1, "r42": 11.7, "r23": 4.66, "r21": -4.2, "r53": -2.66, "r31": -2.58}, "refractive_indices_for_light_polarised": {"at θ = 63° from z and φ = 180° from x": 1.813, "at θ = 27° from z and φ = 0° from x": 1.906, "along b": 1.938}}, "ground_state": {"method": "r²SCAN", "program": "dft", "energy_above_hull_meV_per_atom": 0, "magnetic_order": "none"}, "notes_on_the_results": {"notes": ["The electrons' response keeps r²SCAN's own gap, which is about 4.0 eV on its k-mesh, though a mesh can miss the band edges. The cell is clamped, as above its acoustic resonances, so the part that a piezoelectric strain adds is left out.", "An assumed error of 0.06 eV/Å² in the force constants could change the largest r by about 4.58 pm/V.", "The product n³r is largest for about the same light and field as r.", "An assumed error of 0.06 eV/Å² in the force constants could change the r in the largest n³r over the permittivity by about 1.79 pm/V.", "The remaining notes are on the crystal's structure and ground state.", "Without spin–orbit coupling, a wide gap in r²SCAN of an oxide of Bi is typically within about 10% of the measured edge of absorption."]}, "run_times": {"this_property": ["r²SCAN DFPT Raman tensors and χ⁽²⁾ with their ground state (18 atoms, 18 k-points, 100-point k-mesh for the density and further k-points of its own for the field's response): 2.5 min on 16 vCPUs (AMD EPYC).", "r²SCAN DFPT Γ-point phonons, permittivity and Born charges with their ground state (18 atoms, 36 k-points, further k-points of its own for the field's response): 70 s on 16 vCPUs (AMD EPYC).", "Together these used 59 vCPU-minutes."]}}